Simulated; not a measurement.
{"formula": "Mg6Ge2Si", "space_group": "Immm", "property": "refractive index and optical absorption", "method": {"name": "r²SCAN by independent particles, moved to HSE06's gap, without excitons, local fields, phonons or spin–orbit coupling", "program": "dft", "known_error": "In our tests on 54 crystals with direct gaps over 1.2 eV, it missed the refractive index measured below the gap by 3% on average, while Abbe numbers were about a quarter too high, and absorption near the edge was often only half the measured."}, "notes": ["Coordinates of k are in the reciprocal axes of the conventional cell."], "caution": "Some of these results are doubtful; see the notes after them.", "structure": {"cell": {"a": 4.495, "b": 6.357, "c": 13.485}, "sites": [["Mg", "4g", 0, 0.2509, 0], ["Mg", "8l", 0, 0.2495, 0.3338], ["Ge", "4i", 0, 0, 0.1667], ["Si", "2c", 0.5, 0.5, 0]], "relaxed_in": "r²SCAN", "starting_structure": "a calculated one from the Materials Project"}, "values": {"refractive_index_at_long_wavelengths": 3.61, "electronic_permittivity": 13.1, "refractive_index_at_589_nm": 4.74, "refractive_index_at_589_nm_by_polarisation": {"along a": 4.74, "along b": 4.75, "along c": 4.73}, "birefringence_at_long_wavelengths": 0.002, "birefringence_at_589_nm": 0.015, "abbe_number": null, "onset_of_direct_absorption_at_1_per_μm_eV": 2.08, "onset_above_band_gap_eV": 1.56, "onset_of_direct_absorption_at_10_per_μm_eV": 2.44, "direct_absorption_at_589_nm_per_μm": 1.3, "efficiency_of_an_ideal_solar_cell_0.5_μm_thick_by_direct_absorption_percent": 3.3}, "ground_state": {"method": "r²SCAN", "program": "dft", "energy_above_hull_meV_per_atom": 0, "magnetic_order": "none"}, "notes_on_the_results": {"notes": ["Every transition is moved up by 0.10 eV, which makes the least direct gap 0.79 eV, as in HSE06. The band gap in HSE06 is 0.52 eV, and without phonons nothing is absorbed between the two.", "The transition across r²SCAN's least direct gap, at a point near k = (0, 0, 0.93), is forbidden or nearly so: its Kane energy 2|p|²/m is under 0.01 eV. The first transition at that point whose mean Kane energy is 1 eV or more lies 1.85 eV higher.", "Direct absorption that is under 1 per μm, but can still matter in a thick piece, begins at the least direct gap of 0.79 eV.", "The polarisations' onsets lie close together: their spread, from where one reaches 1 per μm to where all do, is 0.04 eV.", "Up to 8 eV, the mean ε₂, smoothed, has a peak of 56 at 3.2 eV.", "Light of 589 nm lies above the direct gap, so the index there is the real part of a complex one, which we haven't tested and which can change fast with the wavelength. The mean index rises by 1.5932 from 656 to 486 nm, for an Abbe number of 2.4, which doesn't count, since the crystal absorbs at or near those wavelengths.", "Sunlight (AM1.5G) offers 66.0 mA/cm² above the band gap of 0.52 eV, of which a film 500 nm thick on a mirror, with no reflection at its front, absorbs 15.8 by direct transitions. With only the radiative loss of a perfect absorber with that gap, a film's efficiency would be 3.3%.", "Spin–orbit coupling, which is left out, narrows the band gap by 0.05 eV, and may move the onsets by as much.", "The onsets share the error of HSE06's gap. In our tests on 27 semiconductors to which it gave under 1 eV, HSE06 missed the measured gap by 0.2 eV on average.", "The remaining notes are on the crystal's structure and ground state.", "In r²SCAN, a gap as narrow as this crystal's is often half the real one, or less."]}, "run_times": {"this_property": ["HSE06 single point with band energies (9 atoms, 72 k-points, bands at 2 k-points): 11 s on 16 vCPUs (AMD EPYC).", "r²SCAN single point with independent-particle optics, 2 runs (9 atoms, 200 k-points): 14 s (1 k-point for the optics, 14 empty bands) and 3.5 min (37 empty bands) on 4 vCPUs (AMD EPYC).", "Together these used 18 vCPU-minutes."]}}